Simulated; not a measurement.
{"formula": "La3Rh2In3", "space_group": "C2/m", "property": "phonon-limited electrical resistivity", "method": {"name": "Harmonic phonons and their coupling to the electrons by linear response in r²SCAN, without spin–orbit coupling, and then the Boltzmann equation, whose result our own script scales to the converged plasma energy", "program": "dft", "known_error": "In our tests it gave 0.35 to 1.6 times the measured resistivities of 37 compounds, and typically 0.85 times."}, "notes": ["The mesh of phonons stands for a supercell 11 Å wide. The electrons' smearing of 0.4 eV, with which the phonons were calculated, can hide a weak charge-density wave. For the sums over the Fermi surface, the phonons and their coupling were interpolated onto a much denser mesh.", "The resistivity that is given without an axis is the inverse of the conductivity's mean over directions, the mean free path is a mean too, and the plasma energy a root mean square.", "In our tests on 20 superconductors, λ in r²SCAN was typically 1.5 times the value inferred from experiment."], "caution": "Some of these results are doubtful; see the notes after them.", "values": {"resistivity_300K_microohm_cm": 69, "principal_resistivity_300K_microohm_cm": [52, 72, 95], "directions_of_principal_resistivity": ["at 38° to a", "at 47° to c", "along b"], "resistivity_rise_300K_percent_per_K": 0.34, "resistivity_77K_microohm_cm": 15, "resistivity_of_8nm_wire_along_best_of_three_axes_300K_microohm_cm": 84, "current_weighted_mean_free_path_300K_nm": 4.1, "drude_lifetime_300K_fs": 8.5, "electronic_thermal_conductivity_by_wiedemann_franz_300K_W_per_m_K": 11, "plasma_energy_eV": 2.9, "principal_plasma_energy_eV": [2.4, 2.8, 3.4], "directions_of_principal_plasma_energy": ["along b", "at 46° to c", "at 37° to a"], "root_mean_square_fermi_speed_1e6_m_per_s": 0.41, "states_of_both_spins_at_fermi_level_per_eV_per_atom": 0.49, "electron_phonon_coupling_lambda": 0.46, "transport_electron_phonon_coupling": 0.47, "phonon_energy_below_which_half_of_the_transport_coupling_lies_meV": 9.2, "phonon_energy_below_which_half_of_the_resistivity_at_77K_lies_meV": 8.7}, "structure": {"cell": {"a": 16.861, "b": 4.851, "c": 5.175, "beta": 99.12}, "sites": [["La", "2a", 0, 0, 0], ["La", "4i", 0.1671, 0, 0.577], ["Rh", "4i", 0.2105, 0, 0.1069], ["In", "2d", 0, 0.5, 0.5], ["In", "4i", 0.3626, 0, 0.9492]], "relaxed_in": "r²SCAN", "starting_structure": "a calculated one from the Open Quantum Materials Database"}, "ground_state": {"method": "r²SCAN", "program": "dft", "energy_above_hull_meV_per_atom": 0, "magnetic_order": "none"}, "notes_on_the_results": {"notes": ["In μΩ cm, the resistivity is 1207 times the transport coupling, λ_tr, over the square of the plasma energy in eV, times 0.99 for how fully 300 K excites the phonons, and times 1.02 for the rest: the current favours the states that scatter least, and the bands change within kT of the Fermi level. The rise with temperature and the value at 77 K are by Ziman's formula, which at 77 K lay 10 to 80% above the full Boltzmann equation in our tests.", "The wire is a square one along a, the best of three directions at right angles, whose walls scatter every electron diffusely. Wires in other directions may differ: in our two tests on cubic metals, they gave up to 7% more in NiAl, and about twice as much in ReO₃.", "The mean free path isn't scaled to the converged plasma energy, and its convergence with the mesh for the Fermi surface wasn't checked. With an eighth of the points on the mesh for the Fermi surface, the resistivity comes out within 1%, and the wire's differs by under 1%. The full mesh's density of states is within 3% of the converged one. The phonons' own mesh wasn't refined. The phonons were calculated directly at none of the wavevectors that would double the primitive cell, so an instability there could be missed."]}, "run_times": {"this_property": ["r²SCAN single point (8 atoms, 48 k-points): 6 s on 4 vCPUs (Intel Xeon).", "r²SCAN single point (8 atoms, 420 k-points): 19 s on 16 vCPUs (Intel Xeon).", "r²SCAN relaxation (8 atoms, 196 k-points, 5 steps): 14 s on 16 vCPUs (Intel Xeon).", "r²SCAN DFPT electron–phonon coupling with its ground state, Boltzmann resistivity and Eliashberg equations (8 atoms, 243 k-points, 9-point q-mesh, 4,608-point fine k- and q-mesh): 36 min on 60 vCPUs (Intel Xeon).", "Together these used 36 vCPU-hours."]}}